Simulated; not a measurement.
{"formula": "YMgInTe3", "space_group": "Cmcm", "property": "orbital make-up of the electronic states", "method": {"name": "r²SCAN+rVV10, with Löwdin's projections of the states", "program": "our DFT code", "known_error": "In our tests on 61 crystals, our DFT code and VASP agreed within 0.05 eV on a centre and 1 point on a share nine times in ten, but another choice of orbitals often changes a share by 10 to 60% of itself, and typically moves a centre by 0.1 eV, or by 0.3 for an early metal's d and 0.7 for a metal's p."}, "notes": ["Our DFT code projects the states on free atoms' orbitals, made orthogonal by Löwdin's method, and our own script averages over energy, so counts and shares are approximate.", "A shell's centre is the mean energy of the middle 80% of its filled states, over all its element's atoms, and its marks are the means around their 10% and 90% points. Its count includes its share of the bonds, so a formally empty shell has one too.", "Energies are from the valence-band top, and states are counted down to −17 eV. A shell may have gaps between its marks, so its centre is a mean and needn't be a level. Weight in a distant band can pull a mark far out, and the centre too.", "The shares of the highest filled and the lowest empty state are means over any states that are degenerate with them. Those within 0.3 eV can differ, since a flatter band nearby can outweigh that state.", "The rest of the states lies in shells that aren't named, such as most elements' outer s, or in no orbital, as between the atoms. Most metals' empty p shells aren't projected on, so their neighbours' counts and shares take in part of that weight.", "The d shell of Y is wide enough to take in part of the neighbours' states, so its weight in the filled states can be too high.", "These states are calculated without spin–orbit coupling, which would split In 5p and Te 5p.", "The remaining notes are on the crystal's structure and ground state.", "The gap in r²SCAN+rVV10 is typically 20 to 30% too narrow, by our tests."], "values": {"filled_shells": {"Y 4d": {"electrons_per_atom": 1.9, "centre_eV": null, "lower_mark_eV": null, "upper_mark_eV": -1.1}, "In 5s": {"electrons_per_atom": 1.9, "centre_eV": -3.42, "lower_mark_eV": -5.1, "upper_mark_eV": -0.7}, "In 5p": {"electrons_per_atom": 1.1, "centre_eV": null, "lower_mark_eV": null, "upper_mark_eV": -1.5}, "Te 5s": {"electrons_per_atom": 1.8, "centre_eV": -10.73, "lower_mark_eV": -11.3, "upper_mark_eV": -8.9}, "Te 5p": {"electrons_per_atom": 4.7, "centre_eV": -2.23, "lower_mark_eV": -4.1, "upper_mark_eV": -1.0}}, "shares_within_0.3_eV_of_the_valence_band_top_percent": {"Te 5p": 67, "In 5s": 24, "Y 4d": 4, "Te 5s": 1, "In 5p": 1, "the rest": 3}, "shares_within_0.3_eV_of_the_conduction_band_bottom_percent": {"Y 4d": 51, "In 5p": 28, "Te 5p": 9, "Te 5s": 1, "the rest": 11}, "shares_of_the_highest_filled_state_percent": {"Te 5p": 74, "In 5s": 21, "Te 5s": 2, "Y 4d": 1, "In 5p": 1, "the rest": 2}, "shares_of_the_lowest_empty_state_percent": {"Y 4d": 42, "In 5p": 37, "Te 5p": 8, "the rest": 12}}, "structure": {"cell": {"a": 4.444, "b": 14.933, "c": 11.675}, "sites": [["Y", "4a", 0, 0, 0], ["Mg", "4c", 0, 0.4628, 0.25], ["In", "4c", 0, 0.7542, 0.25], ["Te", "4c", 0, 0.0774, 0.25], ["Te", "8f", 0, 0.3616, 0.0539]], "relaxed_in": "r²SCAN+rVV10", "starting_structure": "a calculated one from the Open Quantum Materials Database"}, "ground_state": {"method": "r²SCAN+rVV10", "program": "our DFT code", "energy_above_hull_meV_per_atom": 65, "magnetic_order": "none"}, "repeats": [{"of": "the analysis of the shells", "report": ["Where the record gives no value, any figure that this repeat has for it isn't a value either.", "Our own script projected VASP's r²SCAN+rVV10 states of our DFT code's structure on free atoms' orbitals, made orthogonal by Löwdin's method, so counts and shares are approximate.", "Filled states per atom, of the shells that this analysis covers, with their centre, and in brackets their mean energies around the 10% and the 90% mark: Y 4d, 1.9 electrons at −2.79 eV (−8.94 to −1.15); In 5s, 1.9 electrons at −3.42 eV (−5.07 to −0.69); In 5p, 1.0 electrons at −3.93 eV (−10.82 to −1.51); Te 5s, 1.8 electrons at −10.73 eV (−11.32 to −8.88); Te 5p, 4.7 electrons at −2.24 eV (−4.08 to −0.96).", "Energies are from the valence-band top, and states are counted down to −17 eV. A shell may have gaps between its marks, and a little weight in a distant band can pull either one far out. The d shell of Y is wide enough to take in part of its neighbours' states, so its count can be too high."]}, {"of": "the analysis of the band edges", "report": ["Where the record gives no value, any figure that this repeat has for it isn't a value either.", "Our own script projected VASP's r²SCAN+rVV10 states of our DFT code's structure on free atoms' orbitals, made orthogonal by Löwdin's method, so counts and shares are approximate.", "States within 0.3 eV of the valence-band top: 67% Te 5p, 24% In 5s, 3% Y 4d, 2% Te 5s, 1% In 5p and 3% in other orbitals. The highest filled state itself is 73% Te 5p, 21% In 5s, 2% Te 5s, 1% Y 4d and 1% In 5p. The d shell of Y is wide enough to take in part of its neighbours' states, so its share can be too high.", "States within 0.3 eV of the conduction-band bottom: 51% Y 4d, 28% In 5p, 9% Te 5p, 1% Te 5s and 11% in other orbitals. The lowest empty state itself is 42% Y 4d, 38% In 5p, 8% Te 5p and 12% in other orbitals.", "The analysis covers only Y 4d, In 5s, In 5p, Te 5s and Te 5p, so any other shell, such as the s of Y and Mg, counts among the other orbitals, however large its part."]}], "notes_on_the_results": {"notes": ["Part of Y 4d lies far down, among the s bands, which pull its lower mark down to −9.0 eV, and can pull its centre too, which comes out at −2.80 eV, so neither is given as a value.", "Part of In 5p lies far down, among the s bands, which pull its lower mark down to −10.8 eV, and can pull its centre too, which comes out at −4.00 eV, so neither is given as a value."]}, "run_times": {"this_property": ["Our DFT code, r²SCAN+rVV10 single point with density of states (12 atoms, 108 k-points, 845-point k-mesh for the density of states): 44 s on 16 vCPUs (AMD EPYC)."]}}